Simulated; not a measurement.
{"formula": "Ti6GaSn", "space_group": "Amm2", "property": "magnetic ground state among collinear orders", "method": {"name": "r²SCAN", "program": "dft", "known_error": "On metals with no moment on V to Ni or in an f shell in our tests, it told rightly whether a magnet has a net moment or is an antiferromagnet in 4 of 7, gave moments to 7 of 18 that have no magnetic order, and made weak magnets' moments several times too large. Its competing phases and elements may have used any of our builds. Put on one zero, their energies agreed within 0.13 meV per atom in nine of ten, but about one magnetic run in fifty ended in another state."}, "notes": ["The moments are spins alone, and a site's is that within a sphere whose radius is about 0.4 of its atom's shortest bond.", "A label such as Ti3 counts that element's sites, in the structure's order.", "The values with spin–orbit coupling rest on a further run, with no atom moved and the spins started along c. All the others leave it out."], "caution": "Some of these results are doubtful; see the notes after them.", "values": {"magnetic_order": "antiferromagnetic", "kind_of_order_is_decided_in_this_method": true, "net_moment_μB_per_formula_unit": 0.0, "site_moments_μB": {"Ti3": [0.27, -0.27], "Ti1": [0.98, -0.98], "Ti4": [0.03, -0.03], "Ti2": [0.87, -0.87]}, "with_spin_orbit": {"sizes_of_spin_moments_μB": {"Ti": {"from": 0.03, "to": 0.98}}}, "without_it_on_the_same_k_points": {"sizes_of_spin_moments_μB": {"Ti": {"from": 0.03, "to": 0.98}}}, "list_of_orders": [{"order": "spins opposed in none of the Ti–Ti pairs at 2.85 Å and all at 2.89 Å (0.2 to 0.5 μB on only 2/3 of the Ti)", "energy_meV_per_magnetic_atom": -2.1}, {"order": "no moments", "energy_meV_per_magnetic_atom": 0}]}, "structure": {"cell": {"a": 4.676, "b": 6.045, "c": 9.762}, "sites": [["Ti", "2a", 0, 0, 0], ["Ti", "2b", 0.5, 0, 0.2881], ["Ti", "4d", 0, 0.2417, 0.7339], ["Ti", "4e", 0.5, 0.2321, 0.5501], ["Ga", "2a", 0, 0, 0.4749], ["Sn", "2b", 0.5, 0, 0.8106]], "relaxed_in": "r²SCAN", "starting_structure": "a calculated one from the Open Quantum Materials Database"}, "ground_state": {"method": "r²SCAN", "program": "dft", "energy_above_hull_meV_per_atom": 21}, "notes_on_the_results": {"notes": ["By their coarse meshes of k-points, the list's energies can be several meV off.", "The crystal's relaxation began in space group P-6m2 with 8 atoms in the primitive cell, and didn't keep that symmetry.", "Spins are parallel out to 3.66 Å, and opposed in all of the Ti1–Ti2 pairs at 4.35 Å and in none of the Ti1–Ti1 pairs at 4.68 Å. That leaves out the Ti atoms with smaller moments. The spins form alternating (010) layers, 3.0 Å apart. In the usual hexagonal axes of the undistorted crystal, they are (110) layers. Only some starts reach its moments, and DFT often gives such a metal moments that the real one lacks, so this one's may not be real.", "This is the lowest state found from nine collinear starts. The list's distances and energies, per magnetic atom, are from rougher runs with fewer k-points, on the structure relaxed from parallel spins. The order that ends lowest has 1/5 at 2.89 Å opposed. With the two compared states relaxed and with the full k-points, this state lies 21 meV per magnetic atom below the state without moments. The atoms that count as magnetic here are 1/3 of the Ti.", "This order ends lower than any in the list, after a relaxation that strains the crystal by up to 4.2% and shifts atoms by up to 0.24 Å."]}}